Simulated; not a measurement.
{"step": "Mo((CH3)3CN)2(N(CH3)2)2* + O* → Mo((CH3)3CN)2(CH3NCH2)(N(CH3)2)* + OH*", "face": "Mo(110)", "about": "Part of a network of reactions for the thermal atomic layer deposition of Mo on itself. The slab was cut from the crystal at rev-vdW-DF2's lattice (a = 3.149 Å), and is 6.7 Å thick, with its lowest 50% of atoms held. In rev-vdW-DF2's tests of this slab with Cl, CO and an adatom, a finer k-mesh than the energies' moved an energy of adsorption by up to 0.03 eV (1.5%), a wider cell (where the site was the same) by 0.02 eV (0.8%), and more held layers by 0.02 eV (0.9%), where the percentages are of those energies' mean size. ", "method": "Plane-wave PAW DFT in our DFT code. rev-vdW-DF2 made the structures and vibrations, from starts that learned potentials proposed, and r²SCAN+rVV10, optB88-vdW and RPBE are single points on those structures. optB88-vdW is close kin to rev-vdW-DF2, so their agreement shows little, and RPBE has no dispersion, so it binds large fragments too weakly. A star marks what is adsorbed. Each fragment is alone in its cell on a clean face, where a film that grows is crowded and rough. Energies are electronic, with no zero-point energy unless they say so. The slab is Mo100, with its lowest 50 atoms held, in a cell of 1.75 nm² by 25 Å, with a dipole correction. Its k-mesh is 2×2 shifted for structures and 3×3 for energies, which are extrapolated from a Gaussian smearing of 0.2 eV. Each energy had a search for lower electronic states. rev-vdW-DF2's also tested for a magnet, and the other methods have spin only where it found one. Wavenumbers are with the slab held still, so by the reduced mass the stretch of a bond to one of its atoms is too low, by up to about half where that atom is much the lighter. Reactants and products are each at their lowest found, and apart, from runs that aren't among those timed here. For a metal complex that any cycle doses, a whole silane, H2, O2, O3 and N2O, that is only among the forms in which it lands from the gas. Atoms count as bonded within 1.22 times the sum of their covalent radii plus 0.1 Å, and hollows of different stacking aren't told apart.", "search": "The learned potential PET-MAD began 18 scans and 40 guesses with the bonds half made, and refined the lowest, which it also tried at 24 other places. Another learned potential climbed from 32 copies of the lowest tops. DFT tried 2 of the lowest paths, and a lower one may exist. Moves between sites and conformers are taken to be faster than the step. One calculator jumped between all these structures, which is the likely cause of any warning on its trajectory's energy.", "known_errors": ["Against 15 barriers of small molecules on Ru, Rh, Ir and NiAl, derived from measurements (three are those of functionals that match molecular beams, one of them RPBE), the mean absolute error was 0.41 eV (46% of the mean size) in rev-vdW-DF2, 0.50 (55%) in r²SCAN+rVV10, 0.35 (39%) in optB88-vdW and 0.16 (18%) in RPBE. On average rev-vdW-DF2 put the 7 from the gas 0.56 eV (77%) too low, the 5 splittings on the surface 0.29 eV (31%) too low and the 3 recombinations 0.28 eV (22%) too high. In rev-vdW-DF2, 29 differences between them of over 0.2 eV (0.87 on average) were 58% off, and 86% had the right sign. So rev-vdW-DF2 missed our pass mark (0.2 eV and 25%, with differences under 50% off and 85% right in sign). RPBE met it. Trends between faces are barely tested. No measured case had a halogen, a precursor or a large ligand, or was on Mo or a silicide.", "In all 26 whole reactions that were checked against tabulated enthalpies (of metal halides, carbonyls and RuO₄), all four methods put the way from the gaseous precursor to the film too far uphill, by a mean 1.6 to 1.9 eV a molecule (47% to 57% of the mean size). Their spread doesn't show this error, and how it's shared among the steps is unknown.", "A random 162 steps were searched again on PET-MAD alone, about three times as hard and from another seed. In rev-vdW-DF2 its top was over 0.1 eV lower (about 14% of a typical barrier) in 24, and that much higher in 11. Only 10 of the lower ones were converged saddles that lead to the products, and those were at most 0.5 eV lower.", "As a test of the program alone, VASP made r²SCAN+rVV10 single points on the same structures for 1099 steps of smaller fragments without spin. Its barriers differed from our DFT code's by a mean 0.004 eV (0.6% of their mean size), and by at most 0.03."], "outcome": "The top is a saddle that was converged on DFT's forces, with a negative curvature along its mode. DFT relaxations from its two sides gave the structures before and after it. Those could stop at 0.05 eV/Å, so either may be a shelf and no true minimum.", "top_above_the_reactants_eV": {"rev-vdW-DF2": 1.44, "r²SCAN+rVV10": 1.48, "optB88-vdW": 1.53, "RPBE": 1.54, "range": "0.10 eV, 7% of their mean size (0.09 eV without RPBE)"}, "reaction_energy_eV": {"rev-vdW-DF2": 0.22, "r²SCAN+rVV10": 0.21, "optB88-vdW": 0.25, "RPBE": -0.01, "range": "0.26 eV, 151% of their mean size (0.04 eV without RPBE)", "signs": "too near zero to tell"}, "rates": {"about": "By transition-state theory, at kT/h over the highest in free energy of the top and the two sides, with no tunnelling, diffusion or count of equivalent paths. Where two fragments meet, a constant is per site, and is to be multiplied by both coverages. The adsorbate's atoms vibrate harmonically on a rigid slab, with imaginary modes and those under 50 cm⁻¹ raised to that, which understates the entropy of what is loosely bound.", "°C": [200, 300, 400], "forward": {"rev-vdW-DF2_zero_point_change_to_the_top_eV": -0.14, "rev-vdW-DF2_prefactor_over_the_top_at_300_°C_per_s": "4.9e+12", "log10_rate_constant_per_s": {"rev-vdW-DF2": [-1.1, 1.3, 3.0], "r²SCAN+rVV10": [-1.6, 0.9, 2.7], "optB88-vdW": [-2.1, 0.5, 2.3], "RPBE": [-2.3, 0.4, 2.2], "range": [1.2, 0.9, 0.8], "range_without_RPBE": [1.0, 0.8, 0.7]}}, "backward": {"rev-vdW-DF2_zero_point_change_to_the_top_eV": -0.07, "rev-vdW-DF2_prefactor_over_the_top_at_300_°C_per_s": "1.6e+12", "log10_rate_constant_per_s": {"rev-vdW-DF2": [0.0, 2.1, 3.6], "r²SCAN+rVV10": [-0.7, 1.6, 3.1], "optB88-vdW": [-0.7, 1.6, 3.1], "RPBE": [-3.6, -0.9, 1.0], "range": [3.6, 3.0, 2.6], "range_without_RPBE": [0.7, 0.5, 0.5]}}}, "in_rev-vdW-DF2": {"apart": {"Mo((CH3)3CN)2(N(CH3)2)2*": "Mo to 4 Mo; N to 1 Mo (×4)", "O*": "O to 3 Mo", "Mo((CH3)3CN)2(CH3NCH2)(N(CH3)2)*": "Mo to 4 Mo; C to 3 Mo; H to 1 Mo; N to 1 Mo (×3)", "OH*": "O to 3 Mo"}, "along_the_path": {"before": {"eV_against_the_top_on_the_structures_mesh": -1.37, "parting_C44–H46_Å": 1.11, "forming_H46–O48_Å": 2.52, "bonded": "Mo to 4 Mo; N to 1 Mo (×4); O to 3 Mo"}, "top": {"eV_against_the_top_on_the_structures_mesh": 0.0, "parting_C44–H46_Å": 1.51, "forming_H46–O48_Å": 1.2, "bonded": "Mo to 4 Mo; N to 1 Mo (×4); C to 1 Mo; H to 1 Mo; O to 3 Mo"}, "after": {"eV_against_the_top_on_the_structures_mesh": -0.79, "parting_C44–H46_Å": 3.05, "forming_H46–O48_Å": 0.97, "bonded": "Mo to 4 Mo; N to 1 Mo (×4); C to 3 Mo; O to 2 Mo"}}, "at_the_top": {"bonds_to_the_slab_Å": {"Mo1–Mo(s)": [2.66, 2.67, 2.82, 2.83], "N15–Mo(s)": [1.98], "N29–Mo(s)": [1.98], "N34–Mo(s)": [2.2], "N43–Mo(s)": [2.18], "C44–Mo(s)": [2.42], "H46–Mo(s)": [1.97], "O48–Mo(s)": [2.09, 2.09, 2.28]}, "own_bonds_Å": {"C2–C6": 1.54, "C6–C7": 1.54, "C6–C11": 1.54, "Mo1–N15": 2.08, "C6–N15": 1.49, "C16–C20": 1.54, "C20–C21": 1.54, "C20–C25": 1.54, "Mo1–N29": 2.06, "C20–N29": 1.49, "Mo1–N34": 2.19, "C30–N34": 1.46, "N34–C35": 1.46, "Mo1–N43": 2.2, "C39–N43": 1.46, "N43–C44": 1.47, "H46–O48": 1.2}, "bader_charge_e": -2.55, "bader_charges_e": {"Mo1": 1.21, "C2": 0.02, "C6": 0.34, "C7": 0.01, "C11": -0.01, "N15": -1.12, "C16": 0.02, "C20": 0.35, "C21": 0.02, "C25": 0.01, "N29": -1.12, "C30": 0.28, "N34": -1.1, "C35": 0.27, "C39": 0.3, "N43": -1.09, "C44": -0.05, "O48": -1.13}, "work_function_eV": {"clean": 4.84, "with_it": 3.59}, "d_band_centre_of_the_bonded_atoms_when_clean_eV": -0.2, "largest_move_of_a_slab_atom_Å": 0.36, "wavenumbers_cm-1": "1215i 56 57 62 74 81 91 108 131 137 142 164 177 181 199 201 203 217 228 242 244 247 255 259 266 272 277 279 287 297 304 313 330 332 338 345 357 362 372 401 404 432 447 487 491 495 503 508 514 528 531 553 589 761 767 876 882 884 888 895 904 906 913 929 931 975 988 990 999 1000 1006 1050 1055 1074 1102 1106 1115 1133 1138 1149 1164 1168 1170 1183 1187 1229 1308 1317 1326 1332 1347 1350 1353 1356 1373 1381 1387 1388 1395 1401 1408 1409 1414 1418 1421 1432 1435 1438 1441 1445 1448 1463 1469 1476 1587 2763 2784 2787 2789 2838 2847 2850 2862 2864 2867 2873 2877 2883 2896 2917 2926 2969 2975 2983 2985 2985 2988 2997 3006 3035 3051 3059 3062 3135", "structure_Å": "Mo1 0.00 0.00 2.14; C2 -2.30 3.21 3.69; H3 -3.07 3.56 4.40; H4 -2.45 3.77 2.75; H5 -1.32 3.47 4.10; C6 -2.47 1.69 3.46; C7 -2.00 0.94 4.72; H8 -2.18 -0.14 4.63; H9 -2.52 1.31 5.62; H10 -0.92 1.11 4.88; C11 -3.99 1.49 3.25; H12 -4.30 0.44 3.13; H13 -4.31 2.07 2.36; H14 -4.55 1.90 4.10; N15 -1.67 1.22 2.30; C16 3.83 -1.32 3.59; H17 3.97 -0.25 3.73; H18 4.34 -1.63 2.65; H19 4.33 -1.85 4.41; C20 2.34 -1.74 3.54; C21 2.35 -3.28 3.56; H22 1.36 -3.72 3.69; H23 2.98 -3.63 4.40; H24 2.80 -3.68 2.63; C25 1.61 -1.21 4.78; H26 2.08 -1.57 5.71; H27 0.56 -1.54 4.78; H28 1.63 -0.11 4.80; N29 1.66 -1.21 2.33; C30 0.79 3.06 2.67; H31 0.73 3.10 3.78; H32 -0.23 3.25 2.28; H33 1.47 3.88 2.36; N34 1.29 1.77 2.20; C35 2.68 1.69 2.65; H36 2.76 1.62 3.76; H37 3.25 2.60 2.36; H38 3.17 0.78 2.24; C39 -0.91 -3.06 2.62; H40 0.11 -3.30 2.26; H41 -1.62 -3.86 2.30; H42 -0.88 -3.09 3.73; N43 -1.33 -1.75 2.12; C44 -2.77 -1.61 2.34; H45 -2.99 -0.58 2.61; H46 -4.08 -2.14 1.81; H47 -3.10 -2.25 3.19; O48 -5.20 -2.29 1.40; Mo(s) -1.73 1.27 0.32; Mo(s) -0.91 -1.33 0.03; Mo(s) 0.99 1.35 0.06; Mo(s) 1.79 -1.26 0.36; Mo(s) -3.61 -1.30 0.09; Mo(s) -5.41 -3.88 0.07; Mo(s) -6.40 -1.24 0.05"}}, "notes": ["Whatever has over nine atoms other than H is in a wider cell than the rest. Each energy is taken against its own cell's clean slab."], "run_times": ["a search for a fragment's poses with the learned potential PET-MAD (147 atoms): 1,526 s on 16 vCPUs (AMD EPYC).", "a search for a step's saddles with the learned potential PET-MAD (148 atoms): 2,343 s on 16 vCPUs (AMD EPYC).", "rev-vdW-DF2 search for a saddle and its ends in our DFT code, with the learned potential PET-MAD choosing the steps, 2 runs (148 atoms): 1,248 to 1,406 s each on 16 vCPUs (AMD EPYC).", "rev-vdW-DF2 relaxation of a slab in our DFT code (100 atoms): 112 s on 16 vCPUs (AMD EPYC).", "rev-vdW-DF2 single point on a slab in our DFT code, with a search for lower electronic states, 2 runs (100 atoms): 64 to 610 s each on 16 vCPUs (AMD EPYC).", "r²SCAN+rVV10 single point on a slab in our DFT code, with a search for lower electronic states, 2 runs (100 to 148 atoms): 253 to 325 s each on 16 vCPUs (AMD EPYC).", "optB88-vdW single point on a slab in our DFT code, with a search for lower electronic states, 2 runs (100 to 148 atoms): 78 to 132 s each on 16 vCPUs (AMD EPYC).", "RPBE single point on a slab in our DFT code, with a search for lower electronic states, 2 runs (100 to 148 atoms): 63 to 103 s each on 16 vCPUs (AMD EPYC).", "searches for saddles and their ends with a learned potential, and not DFT (148 atoms): 21 s on one shared H100.", "a run of our DFT code that needed more memory (148 atoms): 267 s on 16 vCPUs (AMD EPYC).", "rev-vdW-DF2 single point on a slab in our DFT code, with a search for lower electronic states (148 atoms): 287 s on 32 vCPUs (AMD EPYC).", "rev-vdW-DF2 force constants of an adsorbate by finite differences in our DFT code, 8 runs (148 atoms): 1,389 to 2,114 s each on 16 vCPUs (AMD EPYC)."]}